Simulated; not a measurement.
{"step": "CH2NCH2* → CH2NCH* + H*", "face": "tetragonal WSi₂(112)", "about": "Part of a network of reactions for the thermal atomic layer deposition of WSi2 on itself. The slab was cut from the crystal at rev-vdW-DF2's lattice (a = 3.226, c = 7.858 Å), and is 8.4 Å thick, with its lowest 57% of atoms held and Si outermost. In rev-vdW-DF2 it had the lowest surface energy of 19 endings of 9 low-index faces that aren't polar, each in its smallest cell, at chemical potentials midway between those of the film's equilibria with its two neighbouring solids. In rev-vdW-DF2's tests of this slab with Cl, CO and an adatom, a finer k-mesh than the energies' moved an energy of adsorption by up to 0.005 eV (0.3%), a wider cell (where the site was the same) by 0.04 eV (2.4%), and more held layers by 0.09 eV (5.5%), where the percentages are of those energies' mean size. Its outer atoms shift off their symmetric places, in patterns that lie within 0.02 eV a cell of one another. The film is taken to be this form of the crystal, though it may grow in another, or be amorphous.", "method": "Plane-wave PAW DFT in our DFT code. rev-vdW-DF2 made the structures and vibrations, from starts that learned potentials proposed, and r²SCAN+rVV10, optB88-vdW and RPBE are single points on those structures. optB88-vdW is close kin to rev-vdW-DF2, so their agreement shows little, and RPBE has no dispersion, so it binds large fragments too weakly. A star marks what is adsorbed. Each fragment is alone in its cell on a clean face, where a film that grows is crowded and rough. Energies are electronic, with no zero-point energy unless they say so. The slab is W24Si60, with its lowest 48 atoms held, in a cell of 1.24 nm² by 25 Å, with a dipole correction. Its k-mesh is 2×2 shifted for structures and 3×3 for energies, which are extrapolated from a Gaussian smearing of 0.2 eV. Each energy had a search for lower electronic states. rev-vdW-DF2's also tested for a magnet, and the other methods have spin only where it found one. Wavenumbers are with the slab held still, so by the reduced mass the stretch of a bond to one of its atoms is too low, by up to about half where that atom is much the lighter. Reactants and products are each at their lowest found, and apart, from runs that aren't among those timed here. Atoms count as bonded within 1.22 times the sum of their covalent radii plus 0.1 Å, and hollows of different stacking aren't told apart.", "search": "The learned potential PET-MAD began 18 scans and 40 guesses with the bonds half made, and refined the lowest, which it also tried at 24 other places. Another learned potential climbed from 32 copies of the lowest tops. DFT tried 1 of the lowest paths, and a lower one may exist. Moves between sites and conformers are taken to be faster than the step. One calculator jumped between all these structures, which is the likely cause of any warning on its trajectory's energy.", "known_errors": ["Against 15 barriers of small molecules on Ru, Rh, Ir and NiAl, derived from measurements (three are those of functionals that match molecular beams, one of them RPBE), the mean absolute error was 0.41 eV (46% of the mean size) in rev-vdW-DF2, 0.50 (55%) in r²SCAN+rVV10, 0.35 (39%) in optB88-vdW and 0.16 (18%) in RPBE. On average rev-vdW-DF2 put the 7 from the gas 0.56 eV (77%) too low, the 5 splittings on the surface 0.29 eV (31%) too low and the 3 recombinations 0.28 eV (22%) too high. In rev-vdW-DF2, 29 differences between them of over 0.2 eV (0.87 on average) were 58% off, and 86% had the right sign. So rev-vdW-DF2 missed our pass mark (0.2 eV and 25%, with differences under 50% off and 85% right in sign). RPBE met it. Trends between faces are barely tested. No measured case had a halogen, a precursor or a large ligand, or was on Mo or a silicide.", "A random 162 steps were searched again on PET-MAD alone, about three times as hard and from another seed. In rev-vdW-DF2 its top was over 0.1 eV lower (about 14% of a typical barrier) in 24, and that much higher in 11. Only 10 of the lower ones were converged saddles that lead to the products, and those were at most 0.5 eV lower.", "As a test of the program alone, VASP made r²SCAN+rVV10 single points on the same structures for 1099 steps of smaller fragments without spin. Its barriers differed from our DFT code's by a mean 0.004 eV (0.6% of their mean size), and by at most 0.03."], "outcome": "The top is a saddle that was converged on DFT's forces, with a negative curvature along its mode. DFT relaxations from its two sides gave the structures before and after it. Those could stop at 0.05 eV/Å, so either may be a shelf and no true minimum.", "top_above_the_reactants_eV": {"rev-vdW-DF2": 1.15, "r²SCAN+rVV10": 1.2, "optB88-vdW": 1.21, "RPBE": 1.29, "range": "0.14 eV, 12% of their mean size (0.06 eV without RPBE)"}, "reaction_energy_eV": {"rev-vdW-DF2": 0.28, "r²SCAN+rVV10": 0.24, "optB88-vdW": 0.27, "RPBE": 0.29, "range": "0.05 eV, 19% of their mean size (0.04 eV without RPBE)", "signs": "agree"}, "rates": {"about": "By transition-state theory, at kT/h over the highest in free energy of the top and the two sides, with no tunnelling, diffusion or count of equivalent paths. Where two fragments meet, a constant is per site, and is to be multiplied by both coverages. The adsorbate's atoms vibrate harmonically on a rigid slab, with imaginary modes and those under 50 cm⁻¹ raised to that, which understates the entropy of what is loosely bound.", "°C": [200, 300, 400], "forward": {"rev-vdW-DF2_zero_point_change_to_the_top_eV": -0.18, "rev-vdW-DF2_prefactor_over_the_top_at_300_°C_per_s": "6.0e+12", "log10_rate_constant_per_s": {"rev-vdW-DF2": [2.3, 4.2, 5.5], "r²SCAN+rVV10": [1.8, 3.8, 5.2], "optB88-vdW": [1.7, 3.7, 5.1], "RPBE": [0.9, 3.0, 4.5], "range": [1.4, 1.2, 1.0], "range_without_RPBE": [0.6, 0.5, 0.4]}}, "backward": {"rev-vdW-DF2_zero_point_change_to_the_top_eV": -0.07, "rev-vdW-DF2_prefactor_over_the_top_at_300_°C_per_s": "6.1e+12", "log10_rate_constant_per_s": {"rev-vdW-DF2": [4.2, 5.7, 6.8], "r²SCAN+rVV10": [3.3, 5.0, 6.2], "optB88-vdW": [3.4, 5.1, 6.3], "RPBE": [2.9, 4.7, 5.9], "range": [1.3, 1.0, 0.9], "range_without_RPBE": [0.9, 0.7, 0.6]}}}, "in_rev-vdW-DF2": {"apart": {"CH2NCH2*": "C to 1 Si (×2); N to 1 Si", "CH2NCH*": "C to 1 Si (×2); N to 1 Si", "H*": "H to 1 Si"}, "along_the_path": {"before": {"eV_against_the_top_on_the_structures_mesh": -1.16, "parting_C1–H2_Å": 1.1, "bonded": "C to 1 Si (×2); N to 1 Si"}, "top": {"eV_against_the_top_on_the_structures_mesh": 0.0, "parting_C1–H2_Å": 1.56, "bonded": "C to 1 Si (×2); H to 1 W; N to 1 Si"}, "after": {"eV_against_the_top_on_the_structures_mesh": -0.32, "parting_C1–H2_Å": 2.47, "bonded": "C to 1 Si (×2); H to 1 W; N to 1 Si"}}, "at_the_top": {"bonds_to_the_slab_Å": {"C1–Si(s)": [1.92], "H2–W(s)": [1.95], "N4–Si(s)": [1.84], "C5–Si(s)": [1.97]}, "own_bonds_Å": {"C1–H3": 1.1, "C1–N4": 1.35, "N4–C5": 1.48, "C5–H6": 1.1, "C5–H7": 1.1}, "bader_charge_e": -1.86, "bader_charges_e": {"C1": -0.14, "H2": -0.17, "H3": 0.07, "N4": -1.39, "C5": -0.28, "H6": 0.03, "H7": 0.03}, "work_function_eV": {"clean": 4.63, "with_it": 4.08}, "d_band_centre_of_the_bonded_atoms_when_clean_eV": -0.31, "largest_move_of_a_slab_atom_Å": 0.53, "wavenumbers_cm-1": "861i 175 246 331 373 427 530 648 715 747 783 910 1103 1117 1132 1219 1325 1393 2930 3007 3010", "structure_Å": "C1 0.00 0.00 1.29; H2 0.83 1.05 0.49; H3 0.26 0.43 2.27; N4 0.39 -1.26 1.00; C5 1.51 -1.99 1.64; H6 2.19 -1.29 2.15; H7 1.12 -2.73 2.35; Si(s) -1.26 0.67 0.02; W(s) 0.61 2.05 -1.17; Si(s) -0.41 -2.13 -0.41; Si(s) 2.40 -2.82 0.09"}}, "run_times": ["a search for a fragment's poses with the learned potential PET-MAD (91 atoms): 917 s on 16 vCPUs (Intel Xeon).", "a search for a step's saddles with the learned potential PET-MAD (91 atoms): 467 s on 16 vCPUs (AMD EPYC).", "rev-vdW-DF2 search for a saddle and its ends in our DFT code, with the learned potential PET-MAD choosing the steps (91 atoms): 350 s on 16 vCPUs (AMD EPYC).", "rev-vdW-DF2 relaxation of a slab in our DFT code (84 atoms): 26 s on 16 vCPUs (AMD EPYC).", "rev-vdW-DF2 single point on a slab in our DFT code, with a search for lower electronic states, 3 runs (84 to 91 atoms): 16 to 929 s each on 16 vCPUs (AMD EPYC, Intel Xeon).", "r²SCAN+rVV10 single point on a slab in our DFT code, with a search for lower electronic states, 2 runs (84 to 91 atoms): 82 to 127 s each on 16 vCPUs (AMD EPYC).", "optB88-vdW single point on a slab in our DFT code, with a search for lower electronic states, 2 runs (84 to 91 atoms): 29 to 37 s each on 16 vCPUs (AMD EPYC).", "RPBE single point on a slab in our DFT code, with a search for lower electronic states, 2 runs (84 to 91 atoms): 19 to 36 s each on 16 vCPUs (AMD EPYC).", "searches for saddles and their ends with a learned potential, and not DFT (91 atoms): 28 s on one shared H100.", "rev-vdW-DF2 force constants of an adsorbate by finite differences in our DFT code, 2 runs (91 atoms): 248 to 430 s each on 16 vCPUs (AMD EPYC, Intel Xeon)."]}